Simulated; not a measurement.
{"film": "CuAl", "face": "η₂-CuAl(001)", "precursor": "Cu(dmap)2", "co_reactants": ["Al(N(CH3)2)3", "H2"], "abbreviations": {"Hdmap": "1-dimethylamino-2-propanol, C5H13NO", "dmap": "1-dimethylamino-2-propoxide, C5H12NO"}, "about": "A calculated cycle of thermal atomic layer deposition (ALD), in growth on one face of the film itself, so it says nothing of nucleation on another material. Its values are calculated, and use a measurement only where they say so. The precursor and the process may never have been tried, and volatility wasn't calculated. * marks an adsorbed species, (g) a gas and (s) a solid. Formulas show which atoms are joined, and no multiple bonds.", "caveat": "In rev-vdW-DF2's tests of this slab with Cl, CO and an adatom, a finer k-mesh than the energies' moved an energy of adsorption by up to 0.02 eV (1.6%), a wider cell (where the site was the same) by 0.01 eV (1.1%), and more held layers by 0.05 eV (3.6%), where the percentages are of those energies' mean size. The film is taken to be this form of the crystal, though it may grow in another, or be amorphous.", "series": ["Thermal ALD on η₂-CuAl(001) with Al(N(CH3)2)3 and then H2, in which the metal's precursor changes", "Thermal ALD on η₂-CuAl(001) from Cu(dmap)2, in which the co-reactant changes", "Thermal ALD from Cu(dmap)2 and Al(N(CH3)2)3 and then H2, in which the film or its face changes"], "conditions": "Cu(dmap)2 at 10 Pa for 2 s, then Al(N(CH3)2)3 at 100 Pa for 10 s, then H2 at 100 Pa for 10 s, each followed by 5 s in vacuum. Single Al(N(CH3)2)3 units are in equilibrium with larger molecules, which are taken to land as such units with no barrier.", "method": {"slab": "The slab was cut from the crystal at rev-vdW-DF2's lattice (a = 12.064, b = 4.085, c = 6.914 Å), and is 11.3 Å thick, with its lowest 70% of atoms held and Al and Cu outermost. That cell is monoclinic, with β = 124.9°. In rev-vdW-DF2 it had the lowest surface energy of 43 endings of 6 low-index faces that aren't polar, each in its smallest cell, at chemical potentials midway between those of the film's equilibria with its two neighbouring solids.", "dft": "Plane-wave PAW DFT in our DFT code. Each adsorbed fragment and each step was calculated alone on a slab about 11 to 14 Å wide. Learned potentials proposed poses and paths, and rev-vdW-DF2 gave the structures and the adsorbates' harmonic vibrations. r²SCAN+rVV10, optB88-vdW and RPBE are single points on those. optB88-vdW is close kin to rev-vdW-DF2, so their agreement shows little. RPBE has no dispersion, and can leave a molecule unbound on those structures, which acts as a false barrier to its landing, so its kinetics means little for bulky precursors.", "network": "The steps were listed by rule: the loss of each ligand, the scissions of small fragments, chosen transfers of H and of ligands, and the ways to volatile products. A step outside that list may be faster. A metal complex or silane that any of our cycles doses is taken only in the pose in which it lands, even where a step makes it on the face. Some have a form that is lower by 0.2 to about 2 eV, so such a step can be far too slow. A larger ligand breaks down only by the one or two routes that a rough search with the learned potential PET-MAD found easiest, and takes H in one order. That choice matters: for one Ru precursor, adding other cycles' carbon fragments cut the growth 7 to 600 times, and the precursor's own deposition thousands of times. The co-reactant by itself runs on all this cycle's steps, which depend on the precursor's ligands, so its own deposit, and whether growth counts as self-limited, can differ greatly between cycles on one face.", "rates": "Harmonic transition-state theory, on the adsorbates' own modes less a saddle's lowest, with those under 50 cm⁻¹ raised to that, and ideal gases with their full entropy. There's no tunnelling, and equivalent paths count once. Diffusion and a molecule's landing in its adsorbed state are assumed to have no barrier. An atom joins or leaves a solid, with no barrier, as a bare adatom. On a flat face a lone one usually lies well above the solid, so the last ligand may leave more easily at a real step or island. A metal atom can also do so with one of the face's O, as at a kink, and in a further run with one halogen. Either can give etching, which may or may not be real. Where DFT's layers of a compound film's own elements, or of Al or Zn, gather into islands, atoms also pass straight between those and the solids, which can speed etching as well as growth, though a step's values are a lone adatom's. Other atoms first have to leave theirs.", "simulation": "Our own mean-field rate equations, with 15 sites a nm² and nothing fitted to measurements, ran from the clean face for up to 100 cycles. Residues can go on building up for thousands, so even a growth that isn't marked as still changing may later fall, or stop. By-products never return, one with a metal, Si or B but no C or H leaves no faster than its vapour pressure in that functional allows (where it isn't also a reactant, and the calculated solids and 100 Pa of O2 can make it up; RPBE's is often many powers of ten above the others', and can give false etching), and the face keeps its structure. In a cycle, residues stay on top and block the face, and a solid that their chemical potentials favour is only noted. The precursor was also run by itself, on the steps that all its cycles on this face share, and once more with its metal's carbides, nitrides, oxides and phosphides free to grow and one atomic layer of the film within reach. Any carbon of its own can also become graphite, with no barrier, in a third such run, and in no other. In those three its own O, and its N except on a nitride, are crowded as its other fragments are. No other solid has a surface of its own, so the model can miss the growth of an oxide that ends a real window. The cycles ended sooner only where they repeated exactly, or were very slow to integrate. Any others are marked as still changing if their deposit varied by over 5% plus 0.005 atoms a nm² in the last 30, unless they swing. A swing's mean can depend on the time steps. The metal and each calculated compound of the film's two elements can grow, with no barrier to nucleation or to mixing, though a bare metal atom reaches a compound only through its pure solid, and one atomic layer of the earlier film can react in each cycle, or in the whole of a reactant's run by itself. Many windows rest on that depth. Bare foreign adatoms that are under 1e-20 a site name no solid, unless the face also holds islands of them, or bare carbon chains.", "crowding": "A fragment's binding weakens as in DFT's layers of it, or of one with the same two or more atoms other than H, and steeply beyond the densest, which a small cell can make too sharp for a large ligand. Any other, and NH3, is raised by the layer's spreading pressure times its van der Waals footprint, and if it's volatile by at most its binding. Any attraction in DFT's layers is left out, unless single atoms gather into islands. A gas with a calculated vapour pressure counts as volatile above 1e-4 Pa, a sharp switch that can itself start or stop the growth. Only this cycle's own layers lend their curves, so another cycle on this face may crowd the same fragment differently. A molecule that may lie on top of the layer takes almost no room, so one that evaporates slowly can pile up past a layer. A metal complex's saddle is raised as its reactants are, and any other by the mean of its two sides. There are no hydrogen bonds between unlike species, so NH3 and H2O are hindered too much. In 5678 of our rev-vdW-DF2 calculations of a fragment or a saddle in a layer of another, made after this rule was chosen, the mean rise was 0.52 eV, and 0.80 eV by this rule, whose mean error was 0.50 eV (77% of the rises' mean size). 40% of those layers were of O, CO, Cl or F, and 75% on pure metals. A full layer can jam, since a step's products need their whole size in it, which can give a false lack of growth. Growth can be very sensitive to those sizes: making one residue 7% smaller cut one cycle's a hundredfold, and giving fragments that differ only in H their own sizes, in place of one, moved some onsets by over 200 K, in several functionals alike. The model also assumes that H crowds only H, that bare metal atoms crowd only each other, that a co-reactant's own O, N, halogen, Si, B, Al or Zn species crowd only each other (but for O beside a halide or oxide precursor), and that all the rest crowd each other. In DFT's layers those groups do crowd each other. The assumption stands in for a real layer's defects and for reactions on top of it, so the groups' amounts can add up to more than a real face holds. One further run has a single group. Where a layer was calculated in two cells, and its lone fragment binds more strongly in the wider one than in the narrower, that gain is left out, as is any smaller repulsion."}, "checks_against_measurements": ["This model missed our pass mark against published processes (70% of each outcome right, and temperatures within 50 K, better than guessing their median and 75% in order). So did an earlier version, whose cases guided its changes. It ran at its own doses, on flat faces, and is fitted to no case, but wasn't built blind to any. Growth counted, self-limited or not, at any temperature that the paper tried, unless one foreign solid stayed favoured. The figures are rev-vdW-DF2's. Its new cases are too few for a pass. Of 6 processes that grew the metal, it grew it in 3, but all of those are just old cases with one more dose. In 6 that grew an oxide or a nitride, it grew no metal, but nothing else either. For 7 precursors, its temperatures of decomposition were a mean 219 K from the published ones (42% of the absolute temperature; +162 K with its sign), or 120 K (23%; +40 K) if their carbon can become graphite, against 85 K for guessing their median. Many of the published ones are only upper bounds, and one is disputed. On the old cases, which are no test of the changes, it grew the metal in 19 of the 24 that did (RPBE in 4, and rev-vdW-DF2 in 2 if every adsorbate crowds every other), and wrongly in 3 of the 11 that didn't. It was off by 78 K (16%; +58 K) in 18 lowest reported temperatures of growth, against 47 K for guessing, and by 267 K (50%; +255 K) in 8 of decomposition, or 126 K (24%; +37 K) with graphite, against 86 K. Temperatures outside 50 to 650 °C count as those ends, and without graphite 9 of the 15 precursors didn't decompose below 650 °C. Most of the processes that grew the metal burn the ligands of Ru, Rh or Ir, and none confirms the model's growth from a chloride, or of a silicide or an aluminide.", "The model also missed our pass mark on published processes for Co, Cu, Ni, Pt, W and four nitrides, with no silicide or aluminide among them. They were listed beforehand, but the model was then changed after runs on closely related cycles, and a few weren't calculated. In rev-vdW-DF2 it grew the metal in 13 of 15 that did (7 if every adsorbate crowds every other, and 4 in RPBE), though two of those were only a Cu precursor's own decomposition. The count stayed at 13 until more of nitrogen's steps were added, which made it 14, but that came after these results had been seen, so the gain is no test. It grew the metal in just 2 of 12 more that had been set aside as poorer tests. It grew a conducting nitride in 2 of 10 that did, and only from 450 °C. Of 28 that gave an oxide, another nitride or nothing, it wrongly grew the conductor in 11 (4 with that crowding), and nothing in 14. With O₂ or O₃ as the only co-reactant, all 12 processes of Co, Cu, Ni and W really gave oxides, but it gave the metal in 7. It was off by a mean 122 K (23% of the absolute temperature; +89 K with its sign) in 11 lowest reported temperatures of growth, most of all on the nitrides, against 79 K for guessing their median. In 11 temperatures of decomposition, many only bounds and none on Cu or Ni, it was off by 264 K (51%; +264 K), or 135 K (26%; +84 K) with graphite, against 66 K. Those figures count as 650 °C the 2 that didn't grow below that, and the 7 that didn't decompose (1 with graphite).", "Against the tabulated enthalpies of 26 whole reactions of 12 precursors (halides, carbonyls and RuO₄), for each molecule of precursor, the mean absolute error was 1.57 eV (47% of the mean size) in rev-vdW-DF2, 1.59 (47%) in r²SCAN+rVV10, 1.94 (57%) in optB88-vdW and 1.76 (52%) in RPBE. Every one was too far uphill in every method, so the methods' spread doesn't show this error. VASP repeated three of them in all but RPBE, and was a further 0.05 to 0.36 eV uphill (2% to 13% of the error). In rev-vdW-DF2, 93 differences between them of over 0.3 eV (5.1 on average) were 15% off, and 95% had the right sign. So rev-vdW-DF2 missed our pass mark (0.5 eV and 15%). For 3 that burn two precursors' ligands, the mean absolute error was 5.53 eV (8.9% of the mean size) in rev-vdW-DF2, 4.46 (7.1%) in r²SCAN+rVV10, 5.67 (9.1%) in optB88-vdW and 4.88 (7.8%) in RPBE. So rev-vdW-DF2 missed our pass mark (the same).", "Against 15 barriers of small molecules on Ru, Rh, Ir and NiAl, derived from measurements (three are those of functionals that match molecular beams, one of them RPBE), the mean absolute error was 0.41 eV (46% of the mean size) in rev-vdW-DF2, 0.50 (55%) in r²SCAN+rVV10, 0.35 (39%) in optB88-vdW and 0.16 (18%) in RPBE. On average rev-vdW-DF2 put the 7 from the gas 0.56 eV (77%) too low, the 5 splittings on the surface 0.29 eV (31%) too low and the 3 recombinations 0.28 eV (22%) too high. In rev-vdW-DF2, 29 differences between them of over 0.2 eV (0.87 on average) were 58% off, and 86% had the right sign. So rev-vdW-DF2 missed our pass mark (0.2 eV and 25%, with differences under 50% off and 85% right in sign). RPBE met it. Trends between faces are barely tested. No measured case had a halogen, a precursor or a large ligand, or was on Mo or a silicide.", "Against 9 binding energies of H, O and small molecules on Ru, Rh and Ir, derived from measurements, the mean absolute error was 0.33 eV (29% of the mean size) in rev-vdW-DF2, 0.49 (43%) in r²SCAN+rVV10, 0.33 (29%) in optB88-vdW and 0.29 (25%) in RPBE. In rev-vdW-DF2, all of them were too strong. RPBE's error is mostly that of NH₃ and two alkanes, which it binds too weakly or not at all. In rev-vdW-DF2, 7 differences between them of over 0.2 eV (0.61 on average) were 25% off, and 100% had the right sign. So rev-vdW-DF2 missed our pass mark (0.2 eV and 25%, with differences under 50% off and 85% right in sign). Trends between faces are barely tested. No measured case had a halogen, a precursor or a large ligand, or was on Mo or a compound."], "this_network": {"fragments": 92, "steps": {"with a saddle": 142}, "layers": 20}, "how_steps_are_given": "Each functional's list is the reaction energy and the barrier (electronic, in eV), and log10 of the rate constant per second at 200, 300 and 400 °C. All are for the bare face, and count from reactants that lie apart, so crowding changes them. A rate is the constant times each reactant's coverage, and a landing's is for one site at its dose's pressure. The bonds and the prefactor are rev-vdW-DF2's, and the prefactor goes with the electronic barrier at 300 °C. The lists of fastest steps rank only scissions, chosen transfers and desorption, and not additions or most other reverse steps, which may be faster.", "cycle": {"simulation": "rev-vdW-DF2's at 100 °C", "outcome": "self-limited growth, off the film's composition", "its last cycle's balance for each Cu atom, to two figures, without traces but with side reactions, which an endless supply of gas can make huge": "Cu(dmap)2(g) + 0.91 [Al(N(CH3)2)3]2(g) → 0.98 Cu(s) + 1.8 Al(N(CH3)2)2(dmap)(g) + 0.19 Hdmap(g) + 1.8 CH3NCH2(g) + 0.8 H2(g)", "doubt": "For its gases to leave at 100 °C, the model's crowding has to weaken their binding: Al(N(CH3)2)2(dmap)'s by at least 1.5 eV. On a real face they may stay, or react in another way.", "route": "One closed route along that cycle's net flows, for one unit of Cu. Others run beside it, so its net reaction needn't be the balance. On balance this route takes up no H2.", "net": {"reaction": "Cu(dmap)2(g) + [Al(N(CH3)2)3]2(g) → Cu(s) + 2 Al(N(CH3)2)2(dmap)(g) + 2 CH3NCH2(g) + H2(g)", "electronic energy, and free energy at 200, 300 and 400 °C with each gas at 1 bar, in eV": {"rev-vdW-DF2": [0.26, -2.52, -3.02, -3.52], "r²SCAN+rVV10": [0.69, -2.09, -2.59, -3.09], "optB88-vdW": [0.36, -2.42, -2.92, -3.41], "RPBE": [-0.69, -3.47, -3.97, -4.47]}, "agreement": "The functionals agree on the sign at 300 °C, where they differ by up to 1.38 eV, or 44% of its mean size.", "by_other_methods": {"about": "Enthalpy at 298 K, partly from measurement. The gases and the solid's free atoms are in each method, in Gaussians, with rev-vdW-DF2's vibrations. The atoms condense by their elements' measured enthalpies of sublimation (CRC Handbook, 2000), and a compound forms from its elements in rev-vdW-DF2. It has no spin–orbit coupling, whose lowering of a heavy atom would put deposition further downhill. No rate or simulation uses it. Against the tabulated enthalpies of 12 reductions of gaseous halides and oxides by H₂, the mean absolute error was 0.46 eV (20% of the mean size) in ωB97M-V, 0.55 (23%) in ωB97M(2) and 0.35 (15%) in CCSD(T). So ωB97M-V missed our pass mark (0.5 eV and 15%). On the 26 reactions by which the slabs' methods were checked, the mean absolute error was 0.72 eV (21% of the mean size) in ωB97M-V, 0.85 (25%) in ωB97M(2) and 0.32 (9.4%) in CCSD(T). On the 3 that burn ligands, the mean absolute error was 1.68 eV (2.7% of the mean size) in ωB97M-V, 1.68 (2.7%) in ωB97M(2) and 0.32 (2.1%) in CCSD(T) (on the 1 that gave a value). No scored case had Rh or Ir.", "enthalpy_at_25_°C_eV": {"ωB97M-V": 0.24, "ωB97M(2)": 0.26}}}, "doses": [{"dose": "Cu(dmap)2", "sum": "Cu(dmap)2(g) → Cu(s) + 2 dmap*", "steps": [{"step": "Cu(dmap)2(g) → Cu(dmap)2*", "rev-vdW-DF2": [-5.0, 0.0, 3.7, 3.7, 3.6], "r²SCAN+rVV10": [-5.22, 0.0, 3.7, 3.7, 3.6], "optB88-vdW": [-5.29, 0.0, 3.7, 3.7, 3.6], "RPBE": [-2.72, 0.0, 3.7, 3.7, 3.6]}, {"step": "Cu(dmap)2* → Cu(dmap)* + dmap*", "rev-vdW-DF2": [-0.71, 0.6, 8.0, 9.1, 9.9], "r²SCAN+rVV10": [-0.54, 0.76, 6.3, 7.7, 8.7], "optB88-vdW": [-0.68, 0.6, 8.0, 9.1, 9.9], "RPBE": [-1.02, 0.03, 13.0, 13.1, 13.1], "bonds_at_the_saddle": "Cu–O 3.07 Å", "log10_prefactor": 14.4}, {"step": "Cu(dmap)* → Cu* + dmap*", "note": "Its top is the highest of several saddles.", "rev-vdW-DF2": [0.02, 0.54, 7.0, 7.9, 8.6], "r²SCAN+rVV10": [0.34, 0.78, 4.3, 5.8, 6.8], "optB88-vdW": [-0.05, 0.46, 7.8, 8.6, 9.2], "RPBE": [0.25, 0.64, 5.8, 7.0, 7.8], "bonds_at_the_saddle": "Cu–N 2.79 Å", "log10_prefactor": 12.7}, {"step": "Cu* → Cu(s)", "reaction_energy_eV": {"rev-vdW-DF2": -0.56, "r²SCAN+rVV10": -0.84, "optB88-vdW": -0.5, "RPBE": -0.47}}]}, {"dose": "Al(N(CH3)2)3", "sum": "[Al(N(CH3)2)3]2(g) + 2 dmap* → 2 Al(N(CH3)2)2(dmap)(g) + 2 CH3NCH2(g) + H2(g)", "steps": [{"step": "[Al(N(CH3)2)3]2(g) → 2 Al(N(CH3)2)3*", "rev-vdW-DF2": [-4.14, 0.0, 4.7, 4.6, 4.3], "r²SCAN+rVV10": [-4.46, 0.0, 4.7, 4.6, 4.5], "optB88-vdW": [-4.27, 0.0, 4.7, 4.6, 4.5], "RPBE": [-1.81, 0.0, -0.3, -1.7, -2.7]}, {"step": "Al(N(CH3)2)3* → Al(N(CH3)2)2* + N(CH3)2*", "times": "2", "rev-vdW-DF2": [-0.33, 0.92, 4.0, 5.6, 6.8], "r²SCAN+rVV10": [-0.21, 1.09, 2.2, 4.2, 5.6], "optB88-vdW": [-0.31, 0.91, 4.0, 5.7, 6.9], "RPBE": [-0.16, 0.78, 5.5, 6.9, 7.9], "bonds_at_the_saddle": "Al–N 3.56 Å", "log10_prefactor": 13.7}, {"step": "Al(N(CH3)2)2* + dmap* → Al(N(CH3)2)2(dmap)*", "times": "2", "rev-vdW-DF2": [-0.06, 0.94, 3.8, 5.5, 6.7], "r²SCAN+rVV10": [-0.31, 0.88, 4.4, 6.0, 7.2], "optB88-vdW": [-0.02, 0.91, 4.1, 5.8, 7.0], "RPBE": [0.24, 0.76, 5.7, 7.0, 8.0], "bonds_at_the_saddle": "Al–O 3.12 Å", "log10_prefactor": 13.7}, {"step": "Al(N(CH3)2)2(dmap)* → Al(N(CH3)2)2(dmap)(g)", "times": "2", "rev-vdW-DF2": [3.33, 3.33, -12.4, -6.4, -2.2], "r²SCAN+rVV10": [3.73, 3.73, -16.7, -9.9, -5.3], "optB88-vdW": [3.44, 3.44, -13.5, -7.4, -3.1], "RPBE": [0.91, 0.91, 13.0, 13.1, 13.1], "log10_prefactor": 22.9}, {"step": "N(CH3)2* → CH3NCH2* + H*", "times": "2", "rev-vdW-DF2": [0.13, 0.82, 5.5, 6.9, 7.8], "r²SCAN+rVV10": [0.24, 0.82, 5.6, 6.9, 7.9], "optB88-vdW": [0.02, 0.81, 5.7, 7.0, 8.0], "RPBE": [0.24, 0.82, 5.6, 6.9, 7.9], "bonds_at_the_saddle": "C–H 1.97 Å", "log10_prefactor": 14.1}, {"step": "CH3NCH2* → CH3NCH2(g)", "times": "2", "rev-vdW-DF2": [2.05, 2.05, -3.1, 0.5, 3.1], "r²SCAN+rVV10": [2.06, 2.06, -3.2, 0.5, 3.1], "optB88-vdW": [2.19, 2.19, -4.5, -0.6, 2.1], "RPBE": [1.2, 1.2, 6.0, 8.0, 9.5], "log10_prefactor": 18.6}, {"step": "2 H* → H2*", "rev-vdW-DF2": [0.36, 0.85, 4.6, 6.1, 7.2], "r²SCAN+rVV10": [0.34, 0.98, 3.3, 5.0, 6.2], "optB88-vdW": [0.46, 0.93, 3.8, 5.4, 6.6], "RPBE": [0.26, 0.89, 4.3, 5.8, 6.9], "bonds_at_the_saddle": "H–H 0.97 Å", "log10_prefactor": 13.6}, {"step": "H2* → H2(g)", "rev-vdW-DF2": [0.05, 0.05, 12.0, 12.0, 11.9], "r²SCAN+rVV10": [0.05, 0.05, 12.1, 12.0, 11.9], "optB88-vdW": [0.06, 0.06, 11.9, 11.9, 11.8], "RPBE": [-0.01, 0.0, 12.7, 12.5, 12.4], "log10_prefactor": 12.4}]}]}, "competing_reactions": {"fastest_steps_of_each_reactant_and_ligand": {"Cu(dmap)2*": [{"step": "Cu(dmap)2* → Cu(dmap)* + dmap*", "values": "as above"}, {"step": "Cu(dmap)2* → Cu(CH3N(CH3)CH2C(CH3)O)(dmap)* + H*", "rev-vdW-DF2": [0.67, 1.88, -3.3, -0.2, 2.0], "r²SCAN+rVV10": [0.83, 2.11, -5.8, -2.3, 0.3], "optB88-vdW": [0.63, 1.87, -3.2, -0.1, 2.1], "RPBE": [0.85, -0.6, 2.0, 3.9], "bonds_at_the_saddle": "C–H 2.09 Å", "log10_prefactor": 16.3}, {"step": "Cu(dmap)2* + H* → Cu(dmap)* + Hdmap*", "rev-vdW-DF2": [0.37, 1.91, -4.7, -1.3, 1.2], "r²SCAN+rVV10": [0.43, 2.01, -5.8, -2.1, 0.4], "optB88-vdW": [0.58, 2.07, -6.5, -2.7, -0.1], "RPBE": [-0.07, 1.5, -0.4, 2.3, 4.2], "bonds_at_the_saddle": "Cu–O 2.47 Å, O–H 1.29 Å", "log10_prefactor": 15.5}, {"step": "Cu(dmap)2* → Cu(dmap)2(g)", "rev-vdW-DF2": [5.0, 5.0, -32.7, -23.6, -17.2], "r²SCAN+rVV10": [5.22, 5.22, -35.0, -25.5, -18.9], "optB88-vdW": [5.29, 5.29, -35.7, -26.1, -19.4], "RPBE": [2.72, 2.72, -8.4, -3.5, -0.1], "log10_prefactor": 20.4}], "Al(N(CH3)2)3*": [{"step": "Al(N(CH3)2)3* → Al(N(CH3)2)2* + N(CH3)2*", "values": "as above"}, {"step": "Al(N(CH3)2)3* → Al(N(CH3)2)3(g)", "rev-vdW-DF2": [3.02, 3.02, -12.4, -6.9, -3.1], "r²SCAN+rVV10": [3.28, 3.28, -15.2, -9.3, -5.1], "optB88-vdW": [3.15, 3.15, -13.8, -8.1, -4.1], "RPBE": [1.33, 1.33, 5.6, 7.9, 9.5], "log10_prefactor": 19.6}], "H2*": [{"step": "H2* → H2(g)", "values": "as above"}, {"step": "H2* → 2 H*", "rev-vdW-DF2": [-0.36, 0.49, 6.2, 6.9, 7.3], "r²SCAN+rVV10": [-0.34, 0.64, 4.6, 5.6, 6.2], "optB88-vdW": [-0.46, 0.47, 6.5, 7.1, 7.5], "RPBE": [-0.26, 0.63, 4.7, 5.7, 6.3], "bonds_at_the_saddle": "H–H 0.97 Å", "log10_prefactor": 11.2}], "dmap*": [{"step": "dmap* → CH3N(CH3)CH2C(CH3)O* + H*", "rev-vdW-DF2": [0.26, -2.3, 0.4, 2.4], "r²SCAN+rVV10": [0.34, 1.68, -3.0, -0.1, 1.9], "optB88-vdW": [0.18, -2.3, 0.4, 2.3], "RPBE": [0.37, 1.59, -2.0, 0.6, 2.5], "bonds_at_the_saddle": "C–H 2.02 Å", "log10_prefactor": 14.7}], "N(CH3)2*": [{"step": "N(CH3)2* → CH3NCH2* + H*", "values": "as above"}]}, "the_precursor_alone": {"about": "One dose and purge of the precursor on the clean face at 400 °C, in rev-vdW-DF2's simulation.", "gases_given_off_less_taken_up_per_nm2": {"CH3N(CH3)CH2C(CH3)O(g)": 4600, "Cu(dmap)2(g)": -3500, "Hdmap(g)": 2400, "H2(g)": 1100, "CH3NCH2(g)": 2.9, "HCN(g)": 0.32, "CH3CCH(g)": 0.077}, "left_on_each_nm2": {"Cu*": 8.2, "O*": 3.2, "CHCC*": 3.1, "C*": 0.25}, "one_of_its_routes": "Cu(dmap)2(g) → Cu(s) + Hdmap(g) + CH3N(CH3)CH2C(CH3)O(g)", "steps": [{"step": "Cu(dmap)2(g) → Cu(dmap)2*", "values": "as above"}, {"step": "Cu(dmap)2* → Cu(dmap)* + dmap*", "values": "as above"}, {"step": "Cu(dmap)* → Cu* + dmap*", "values": "as above"}, {"step": "dmap* → CH3N(CH3)CH2C(CH3)O* + H*", "values": "as above"}, {"step": "dmap* + H* → Hdmap*", "rev-vdW-DF2": [1.08, 1.37, -1.3, 1.2, 2.9], "r²SCAN+rVV10": [0.96, 1.39, -1.6, 0.9, 2.7], "optB88-vdW": [1.26, 1.48, -2.6, 0.1, 2.0], "RPBE": [0.95, 1.37, -1.4, 1.1, 2.8], "bonds_at_the_saddle": "O–H 1.26 Å", "log10_prefactor": 13.2}, {"step": "Hdmap* → Hdmap(g)", "rev-vdW-DF2": [1.5, 1.5, 3.4, 6.0, 7.8], "r²SCAN+rVV10": [1.68, 1.68, 1.4, 4.4, 6.4], "optB88-vdW": [1.6, 1.6, 2.3, 5.1, 7.0], "RPBE": [0.24, 0.24, 13.0, 13.1, 13.1], "log10_prefactor": 19.1}, {"step": "CH3N(CH3)CH2C(CH3)O* → CH3N(CH3)CH2C(CH3)O(g)", "rev-vdW-DF2": [2.81, 2.81, -8.6, -3.6, -0.1], "r²SCAN+rVV10": [2.95, 2.95, -10.1, -4.8, -1.1], "optB88-vdW": [3.01, 3.01, -10.8, -5.4, -1.6], "RPBE": [1.32, 1.32, 7.3, 9.5, 11.1], "log10_prefactor": 21.1}, {"step": "Cu* → Cu(s)", "values": "as above"}]}, "by_thermodynamics": {"about": "Each reactant's most favourable overall reaction by itself or with the film, whatever its rate, among the calculated solids and this network's gases, by rev-vdW-DF2's free energy at 300 °C.", "Cu(dmap)2": {"reaction": "82/5 CuAl(s) + Cu(dmap)2(g) → 29/15 Cu9Al4(s) + 2/3 Al2O3(s) + 4/3 Al4C3(s) + 2 AlN(s) + 6 CH4(g)", "electronic energy, and free energy at 200, 300 and 400 °C with each gas at 1 bar, in eV": {"rev-vdW-DF2": [-16.67, -20.21, -20.8, -21.41], "r²SCAN+rVV10": [-18.02, -21.56, -22.15, -22.75], "optB88-vdW": [-17.95, -21.49, -22.09, -22.69], "RPBE": [-14.76, -18.3, -18.89, -19.49]}, "agreement": "The functionals agree on the sign at 300 °C, where they differ by up to 3.26 eV, or 16% of its mean size."}, "Al(N(CH3)2)3": {"reaction": "72/5 CuAl(s) + [Al(N(CH3)2)3]2(g) → 8/5 Cu9Al4(s) + Al4C3(s) + 6 AlN(s) + 9 CH4(g)", "electronic energy, and free energy at 200, 300 and 400 °C with each gas at 1 bar, in eV": {"rev-vdW-DF2": [-17.94, -23.33, -24.26, -25.19], "r²SCAN+rVV10": [-19.57, -24.96, -25.89, -26.82], "optB88-vdW": [-19.13, -24.52, -25.45, -26.38], "RPBE": [-16.71, -22.1, -23.03, -23.96]}, "agreement": "The functionals agree on the sign at 300 °C, where they differ by up to 2.86 eV, or 12% of its mean size."}, "H2": "none"}, "decomposition_in_the_gas": {"method": "Single points in Gaussian bases in our DFT code, on PBE0-D3(BJ) structures, for the single steps that a search with the learned potential OrbMol-v2 found likeliest. Saddles have transition-state theory's rates, and bonds that break without one a ceiling, from rejoining at every collision. The rates are for 10 Pa of the vapour in 100 Pa of N2, and are forward ones alone, so less is lost where the products rejoin. Surfaces, chains and routes of several steps aren't counted, and can be far faster. Against 5 measured rates of silanes' and aluminium alkyls' eliminations at high pressure, the rates were off by a mean factor of 18.1 in ωB97M-V, 19.8 in PBE0-D3(BJ) and 86.0 in r²SCAN-D4. As free-energy barriers, in ωB97M-V, 8 differences between them of over 0.2 eV (0.68 on average) were 29% off, and 100% had the right sign. So ωB97M-V missed our pass mark (tenfold, with differences under 50% off and 85% right in sign). No transition metal's rate was checked, nor the slowing at low pressure. These rates aren't in the simulation.", "Cu(dmap)2": {"fastest_at_400_°C": "Cu(dmap)2 → CuH(dmap) + CH3N(CH3)CH2C(CH3)O", "log10 of the calculated channels' forward rate per second at 200, 300 and 400 °C": {"ωB97M-V": [-3.4, -0.4, 1.7], "PBE0-D3(BJ)": [-2.5, 0.4, 2.4], "r²SCAN-D4": [-1.3, 1.3, 3.2], "ωB97M(2)": [-3.2, -0.2, 1.9]}}, "Al(N(CH3)2)3": {"fastest_at_400_°C": "Al(N(CH3)2)3 → AlH(N(CH3)2)2 + CH3NCH2", "doubts": ["These are the rates of the route through single Al(N(CH3)2)3 alone, and neither the vapour's rate nor a ceiling on it: at 300 °C it's mostly oligomers, which may decompose far faster by themselves.", "Some of these results are doubtful; see the notes after them."], "log10 of the calculated channels' forward rate per second at 200, 300 and 400 °C": {"ωB97M-V": [-10.5, -5.0, -1.2], "PBE0-D3(BJ)": [-9.6, -4.3, -0.5], "r²SCAN-D4": [-8.3, -3.2, 0.4], "ωB97M(2)": [-10.5, -5.0, -1.2], "CCSD(T)": [-10.8, -5.3, -1.4]}, "notes_on_the_results": {"doubts": ["The splitting of Al2(N(CH3)2)6 isn't counted as decomposition. In ωB97M-V, under 0.1% of the formula units in 10 Pa are single Al(N(CH3)2)3 at 100 °C, and 16.8% at 400 °C. The total lacks their reactions with each other, and the oligomers' own channels."]}}, "H2": {"fastest_at_400_°C": "H2 → 2 H", "log10 of a ceiling on the calculated channels' forward rate per second at 200, 300 and 400 °C": {"ωB97M-V": [-39.8, -31.6, -25.8], "PBE0-D3(BJ)": [-38.0, -30.1, -24.5], "r²SCAN-D4": [-39.4, -31.3, -25.6], "ωB97M(2)": [-39.8, -31.6, -25.8], "CCSD(T)": [-40.2, -31.9, -26.1]}}}}, "simulated_growth": {"about": "Simulated every 25 °C. Growth is the metal's atoms a nm² in the last cycle, and counts from 0.15. It's unlimited, as in chemical vapour deposition, if it's over 30 or if a dose of the precursor by itself still deposits over a quarter as much after 200 to 1,900 s of it, on the shared steps, which lack any traps or routes that this cycle's add. That deposit may then still be changing, by tenfold or more. What one reactant deposits otherwise is named at about that share, and etching is a net loss of the metal. Such rates assume an endless supply of gas. Self-limited growth needn't be saturated, since the cycle may clear the residues that stop a reactant by itself. A window is where growth is self-limited, the metal's share of the deposit is within 9 at.% of the film's, the precursor doesn't go on depositing with its residues, and no foreign solid is named. One is named only if it's favoured at the end of every dose (in unlimited growth, of the precursor's), among the elements and the incomplete set of compounds, nearly all binary, that were calculated. The face also has to hold over one atom a nm² of each of its foreign elements, even if only in whole ligands, so a solid may be favoured within a window too. Of several, the one that gains most for each of its atoms is named, though another may be more stable. Where the cycles swing, and no solid passes that test in all of them, one that passes it in over half of them is named. All four functionals put every checked deposition from a halide, a carbonyl or RuO4 too far uphill, by about half of its enthalpy's mean size, so a lack of growth, or etching, may be false even where they agree.", "doubt": "Any metal from the precursor by itself grows at this compound face's rates, though it would soon cover the face, so such growth may be false. As the precursor lands, a ligand already lets go of much of its hold on the metal, so its binding includes that, and its first barriers aren't those of the whole molecule. Whether a search finds such a form is partly chance, and can make similar precursors' binding differ by over 2 eV. The precursor's carbon has no sink in the model's main runs, so any that stays shuts the face, and limits the growth by assumption. A lack of deposition by the precursor alone, or a window's upper end, is therefore no sign that it's stable. In the other limit, if its carbon can also become graphite with no barrier, which may be too easy, the precursor alone first goes on depositing at 175 °C in rev-vdW-DF2. Only bare C atoms and chains become graphite, so any other fragments can jam the face, and delay that by over 100 K. At 125 to 200 °C in rev-vdW-DF2; 125 to 200 °C in optB88-vdW; 175 °C in RPBE the cycles don't settle, but swing, and their mean is given. Such swings need the model's uniform layer, and may not be real. In rev-vdW-DF2 at 150 to 175, 250 to 275 and 400 °C a dose converts or removes nearly all of the main solid in the one layer within reach, so with a deeper reach it might go on. Near or below the simulated amounts of O*, DFT's layers rebuild the face or react, so their saturation is unsure, and a real face may go on reacting.", "rev-vdW-DF2": {"outcomes": {"50 °C": "no growth of CuAl", "75 to 100 °C": "self-limited growth, off the film's composition", "125 °C": "growth, off the film's composition, with solid C favoured; the co-reactant by itself, from the clean face, goes on depositing its own metal", "150 to 175 °C": "growth, off the film's composition, with solid C favoured; a dose converts or removes nearly all of the main solid within reach, so the amounts may depend on that assumed depth; the co-reactant by itself, from the clean face, goes on depositing its own metal", "200 to 225 °C": "unlimited growth, off the film's composition, with solid C favoured; the co-reactant by itself, from the clean face, goes on depositing its own metal", "250 to 275 °C": "unlimited growth, off the film's composition, with solid C favoured; a dose converts or removes nearly all of the main solid within reach, so the amounts may depend on that assumed depth; the co-reactant by itself, from the clean face, goes on depositing its own metal", "300 to 375 °C": "unlimited growth, off the film's composition, with solid C favoured; the co-reactant by itself, from the clean face, goes on depositing its own metal", "400 to 650 °C": "unlimited growth, off the film's composition, with solid C favoured; a dose converts or removes nearly all of the main solid within reach, so the amounts may depend on that assumed depth; the co-reactant by itself, from the clean face, goes on depositing its own metal"}, "°C": [100, 150, 200, 250, 300, 350, 400], "Cu in a cycle": [2.4, 0.74, 0.93, 5.1, 31, 200, 1300], "Al in a cycle": [0.014, 0.33, 7.4, 11000, 97000, 350000, 4200000], "Cu from the precursor alone, with no sink for its carbon": [0, 0.046, 0.89, 2.9, 28, 220, 880], "Cu from the precursor alone, if its residues can form solids, and its carbon graphite, with no barrier": [0, 0.046, 0.89, 2.9, 29, 210, 870], "atoms from Al(N(CH3)2)3 alone, in one dose after a long exposure of the clean face": [0.46, 34, 1100, 17000, 180000, 1200000, 5600000], "where_the_layer_swings_from_cycle_to_cycle_so_that_the_last_ones'_mean_is_given": "125 to 200 °C", "C left in broken ligands by its first dose": [0, 0, 0, 4.3, 9.5, 9.6, 9.6], "at_50_°C_where_the_cycles_give_no_growth": {"left_on_each_nm2": {"Cu*": 8.1, "dmap*": 3.9, "AlH2(dmap)*": 0.98, "Al(N(CH3)2)3*": 0.92}, "most_limiting_step": "dmap* + H* → Hdmap*, in the dose and purge of H2. Its barrier on the bare face is 1.37 eV. Made ten times faster both ways, it raises the growth a few cycles later from 0.12 to 0.52, the most of 6 tried that pile up no residue. Over the last 20 of 200 more cycles the mean growth is 0.42 with that haste, and 0.11 without."}}, "r²SCAN+rVV10": {"outcomes": {"50 to 100 °C": "no growth of CuAl", "125 °C": "self-limited growth, off the film's composition", "150 °C": "self-limited growth, off the film's composition, with solid AlN favoured", "175 °C": "self-limited growth, off the film's composition, with solid Al2O3 favoured", "200 °C": "growth, off the film's composition, with solid C favoured; the co-reactant by itself, from the clean face, goes on depositing its own metal", "225 °C": "growth, with solid Al2O3 favoured; a dose converts or removes nearly all of the main solid within reach, so the amounts may depend on that assumed depth; the co-reactant by itself, from the clean face, goes on depositing its own metal", "250 °C": "the cycles deposit an excess of the co-reactant's metal, off the film's composition, with solid AlN favoured; the co-reactant by itself, from the clean face, goes on depositing its own metal", "275 °C": "unlimited growth, off the film's composition, with solid C favoured; the co-reactant by itself, from the clean face, goes on depositing its own metal", "300 °C": "unlimited growth, off the film's composition, with solid C favoured; a dose converts or removes nearly all of the main solid within reach, so the amounts may depend on that assumed depth; the co-reactant by itself, from the clean face, goes on depositing its own metal", "325 to 400 °C": "unlimited growth, off the film's composition, with solid C favoured; the co-reactant by itself, from the clean face, goes on depositing its own metal", "425 to 475 °C": "unlimited growth, off the film's composition, with solid C favoured; a dose converts or removes nearly all of the main solid within reach, so the amounts may depend on that assumed depth; the co-reactant by itself, from the clean face, goes on depositing its own metal", "500 to 550 °C": "unlimited growth, off the film's composition, with solid Al2O3 favoured; a dose converts or removes nearly all of the main solid within reach, so the amounts may depend on that assumed depth; the co-reactant by itself, from the clean face, goes on depositing its own metal", "575 to 625 °C": "unlimited growth, off the film's composition, with solid C favoured; a dose converts or removes nearly all of the main solid within reach, so the amounts may depend on that assumed depth; the co-reactant by itself, from the clean face, goes on depositing its own metal", "650 °C": "unlimited growth, off the film's composition, with solid C favoured; the co-reactant by itself, from the clean face, goes on depositing its own metal"}, "°C": [100, 150, 200, 250, 300, 350, 400], "Cu in a cycle": [0.096, 2.0, 2.8, 3.6, 7.8, 49, 290], "Al in a cycle": [0, 0.0058, 0.41, 64, 160, 3200, 64000], "Cu from the precursor alone, with no sink for its carbon": [0, 0.0072, 0.2, 0.73, 6.7, 51, 280], "Cu from the precursor alone, if its residues can form solids, and its carbon graphite, with no barrier": [0, 0.0072, 0.2, 0.73, 6.7, 51, 280], "atoms from Al(N(CH3)2)3 alone, in one dose after a long exposure of the clean face": [0, 0.042, 2.3, 69, 1200, 13000, 100000], "still_changing_in_the_last_cycle": "75 to 100 °C", "where_the_layer_swings_from_cycle_to_cycle_so_that_the_last_ones'_mean_is_given": "225 °C", "C left in broken ligands by its first dose": [0, 0, 0, 1.2, 8.8, 7.5, 7.3], "at_100_°C_where_the_cycles_give_no_growth": {"left_on_each_nm2": {"dmap*": 3.9, "AlH2(dmap)*": 2.4, "Cu*": 1.4}, "most_limiting_step": "H2* → 2 H*, in the dose and purge of H2. Its barrier on the bare face is 0.64 eV. Made ten times faster both ways, it raises the growth a few cycles later from 0.1 to 0.19, the most of 4 tried that pile up no residue. Over the last 20 of 200 more cycles the mean growth is 0.22 with that haste, and 0.12 without."}}, "optB88-vdW": {"outcomes": {"50 to 75 °C": "no growth of CuAl", "100 °C": "self-limited growth, off the film's composition", "125 °C": "growth, off the film's composition, with solid C favoured; the co-reactant by itself, from the clean face, goes on depositing its own metal", "150 °C": "growth, with solid C favoured; a dose converts or removes nearly all of the main solid within reach, so the amounts may depend on that assumed depth; the co-reactant by itself, from the clean face, goes on depositing its own metal", "175 °C": "growth, off the film's composition, with solid C favoured; a dose converts or removes nearly all of the main solid within reach, so the amounts may depend on that assumed depth; the co-reactant by itself, from the clean face, goes on depositing its own metal", "200 to 250 °C": "unlimited growth, off the film's composition, with solid C favoured; the co-reactant by itself, from the clean face, goes on depositing its own metal", "275 to 600 °C": "unlimited growth, off the film's composition, with solid C favoured; a dose converts or removes nearly all of the main solid within reach, so the amounts may depend on that assumed depth; the co-reactant by itself, from the clean face, goes on depositing its own metal", "625 to 650 °C": "unlimited growth, off the film's composition, with solid C favoured; the co-reactant by itself, from the clean face, goes on depositing its own metal"}, "°C": [100, 150, 200, 250, 300, 350, 400], "Cu in a cycle": [3.0, 0.94, 0.46, 2.6, 22, 150, 970], "Al in a cycle": [0.07, 0.97, 13, 4100, 18000, 14000, 130000], "Cu from the precursor alone, with no sink for its carbon": [0, 0, 0.76, 1.5, 10, 130, 710], "Cu from the precursor alone, if its residues can form solids, and its carbon graphite, with no barrier": [0, 0, 0.76, 1.5, 10, 130, 710], "atoms from Al(N(CH3)2)3 alone, in one dose after a long exposure of the clean face": [0.57, 44, 210, 2000, 72000, 840000, 3600000], "still_changing_in_the_last_cycle": "275 to 325 °C", "where_the_layer_swings_from_cycle_to_cycle_so_that_the_last_ones'_mean_is_given": "125 to 200 °C", "C left in broken ligands by its first dose": [0, 0, 0, 4.0, 9.8, 9.6, 9.7], "at_75_°C_where_the_cycles_give_no_growth": {"left_on_each_nm2": {"Cu*": 8.1, "dmap*": 3.9, "Al(N(CH3)2)3*": 1.6, "H*": 0.34}, "most_limiting_step": "Al(N(CH3)2)3* → Al(N(CH3)2)2* + N(CH3)2*, in the dose and purge of H2. Its barrier on the bare face is 0.91 eV. Made ten times faster both ways, it raises the growth a few cycles later from 0.13 to 2.9, the most of 11 tried that pile up no residue. Over the last 20 of 200 more cycles the mean growth is 2.9 with that haste, and 0.13 without."}}, "RPBE": {"outcomes": {"50 °C": "no growth of CuAl", "75 to 125 °C": "no growth of CuAl; the co-reactant by itself, from the clean face, goes on depositing its own metal", "150 °C": "etching; the co-reactant by itself, from the clean face, goes on depositing its own metal", "175 °C": "the cycles deposit an excess of the co-reactant's metal, off the film's composition; a dose converts or removes nearly all of the main solid within reach, so the amounts may depend on that assumed depth; the co-reactant by itself, from the clean face, goes on depositing its own metal", "200 °C": "the cycles deposit an excess of the co-reactant's metal, off the film's composition; the co-reactant by itself, from the clean face, goes on depositing its own metal", "225 °C": "the cycles deposit an excess of the co-reactant's metal, off the film's composition; a dose converts or removes nearly all of the main solid within reach, so the amounts may depend on that assumed depth; the co-reactant by itself, from the clean face, goes on depositing its own metal", "250 °C": "unlimited growth, off the film's composition, with solid Al2O3 favoured; a dose converts or removes nearly all of the main solid within reach, so the amounts may depend on that assumed depth; the co-reactant by itself, from the clean face, goes on depositing its own metal", "275 °C": "unlimited growth, off the film's composition, with solid C favoured; a dose converts or removes nearly all of the main solid within reach, so the amounts may depend on that assumed depth; the co-reactant by itself, from the clean face, goes on depositing its own metal", "300 to 400 °C": "unlimited growth, off the film's composition, with solid C favoured; the co-reactant by itself, from the clean face, goes on depositing its own metal", "425 °C": "unlimited growth, off the film's composition; the co-reactant by itself, from the clean face, goes on depositing its own metal", "450 °C": "unlimited growth; a dose converts or removes nearly all of the main solid within reach, so the amounts may depend on that assumed depth; the co-reactant by itself, from the clean face, goes on depositing its own metal", "475 to 500 °C": "unlimited growth, off the film's composition; a dose converts or removes nearly all of the main solid within reach, so the amounts may depend on that assumed depth; the co-reactant by itself, from the clean face, goes on depositing its own metal", "525 to 575 °C": "unlimited growth, off the film's composition; a dose converts or removes nearly all of the main solid within reach, so the amounts may depend on that assumed depth", "600 °C": "unlimited growth, off the film's composition", "625 to 650 °C": "unlimited growth, off the film's composition, with solid C favoured"}, "°C": [100, 150, 200, 250, 300, 350, 400], "Cu in a cycle": [-0.021, -0.2, 4.2, 16, 82, 650, 3600], "Al in a cycle": [-0.022, -0.2, 1300, 76000, 180000, 100000, 39000], "Cu from the precursor alone, with no sink for its carbon": [0, 0, 0.5, 7.1, 82, 650, 3600], "Cu from the precursor alone, if its residues can form solids, and its carbon graphite, with no barrier": [0, 0, 0.5, 7.1, 82, 650, 3600], "atoms from Al(N(CH3)2)3 alone, in one dose after a long exposure of the clean face": [20, 910, 12000, 76000, 180000, 100000, 39000], "still_changing_in_the_last_cycle": "150 °C", "where_the_film_loses_almost_only_Al,_which_can't_last": "75 °C", "where_the_layer_swings_from_cycle_to_cycle_so_that_the_last_ones'_mean_is_given": "175 °C", "C left in broken ligands by its first dose": [0, 0, 0, 0, 0, 0, 0], "at_125_°C_where_the_cycles_give_no_growth": {"left_on_each_nm2": {"Cu*": 8.1, "Al(dmap)*": 2.5, "Cu(dmap)*": 1.5, "dmap*": 0.87}, "most_limiting_step": "H2* → 2 H*, in the dose and purge of H2. Its barrier on the bare face is 0.63 eV. Made ten times faster both ways, it raises the growth a few cycles later from 0.018 to 0.34, the most of 4 tried that pile up no residue. Over the last 20 of 200 more cycles the mean growth is 0.77 with that haste, and -0.065 without."}}, "rev-vdW-DF2, if every adsorbate crowds every other": {"50 to 175 °C": "no growth of CuAl", "200 to 225 °C": "no growth of CuAl, with solid Al2O3 favoured; the co-reactant by itself, from the clean face, goes on depositing its own metal", "250 °C": "growth, off the film's composition, with solid Al2O3 favoured; the co-reactant by itself, from the clean face, goes on depositing its own metal", "275 to 325 °C": "unlimited growth, off the film's composition, with solid C favoured; the co-reactant by itself, from the clean face, goes on depositing its own metal", "350 to 375 °C": "unlimited growth, with solid C favoured; the co-reactant by itself, from the clean face, goes on depositing its own metal", "400 to 450 °C": "unlimited growth, off the film's composition, with solid C favoured; the co-reactant by itself, from the clean face, goes on depositing its own metal", "475 to 525 °C": "unlimited growth, off the film's composition, with solid Al2O3 favoured; a dose converts or removes nearly all of the main solid within reach, so the amounts may depend on that assumed depth; the co-reactant by itself, from the clean face, goes on depositing its own metal", "550 to 600 °C": "unlimited growth, off the film's composition; a dose converts or removes nearly all of the main solid within reach, so the amounts may depend on that assumed depth; the co-reactant by itself, from the clean face, goes on depositing its own metal", "625 to 650 °C": "unlimited growth, off the film's composition; the co-reactant by itself, from the clean face, goes on depositing its own metal"}}, "one_simulated_cycle": {"about": "Cycle 100 of rev-vdW-DF2's simulation at 100 °C, on each nm². Only the largest amounts are given.", "doses": [{"dose": "Cu(dmap)2", "gases_given_off_less_taken_up": {"Cu(dmap)2(g)": -2.4, "CH3NCH2(g)": 0.91, "Al(N(CH3)2)2(dmap)(g)": 0.79, "Hdmap(g)": 0.34, "H2(g)": 0.11}, "left_after_its_purge": {"Cu*": 8.1, "dmap*": 4.0, "Al(N(CH3)2)2(dmap)*": 1.2, "Al(dmap)*": 0.078}, "change_in_solids": {"Cu(s)": 2.6, "Cu3Al(s)": -0.056}}, {"dose": "Al(N(CH3)2)3", "gases_given_off_less_taken_up": {"Al(N(CH3)2)2(dmap)(g)": 3.5, "CH3NCH2(g)": 3.4, "[Al(N(CH3)2)3]2(g)": -2.2, "H2(g)": 1.8, "Hdmap(g)": 0.12, "AlH(N(CH3)2)2(g)": 0.015, "Cu(dmap)2(g)": 0.008}, "left_after_its_purge": {"Cu*": 8.1, "dmap*": 1.7, "AlH(N(CH3)2)2*": 1.1, "Al(N(CH3)2)2*": 0.92, "CH3NCH*": 0.61, "CH3NCH2*": 0.29}, "change_in_solids": {"Cu(s)": -0.2, "Cu3Al(s)": 0.045}}, {"dose": "H2", "gases_given_off_less_taken_up": {"CH3NCH2(g)": 0.039, "H2(g)": -0.038, "HN(CH3)2(g)": 0.036}, "left_after_its_purge": {"Cu*": 8.1, "dmap*": 1.6, "AlH(N(CH3)2)2*": 1.1, "Al(N(CH3)2)2*": 0.82, "CH3NCH*": 0.59, "CH3NCH2*": 0.3}, "change_in_solids": {"Cu(s)": -0.079}}]}, "simulated_window_up_to_400_°C": {"rev-vdW-DF2": "none", "r²SCAN+rVV10": "none", "optB88-vdW": "none", "RPBE": "none", "agreement": "No functional has one.", "rev-vdW-DF2, if every adsorbate crowds every other": "none", "self-limited growth, without the window's other conditions": {"rev-vdW-DF2": "75 to 100 °C", "r²SCAN+rVV10": "125 to 175 °C", "optB88-vdW": "100 °C", "RPBE": "none"}}}